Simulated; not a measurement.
{"material": "amorphous SiO₂/largely crystalline HfO₂ with an oxide layer of 50% Gd and 50% Yb", "family": "dipole layers between amorphous silica and largely crystalline hafnia", "design": {"dopant": "Gd", "codopant": "Yb", "share": 50}, "added_cations_1e14_per_cm2": {"Gd": 3.63, "Yb": 3.63}, "method": "Learned potentials made this structure. NEP89 quenched the two films, and PET-MAD relaxed them, and then, with every mass set to 25 u, melted the middle of the stack at 5000 K, held it at 3200 K for 4.5 ps, cooled it to 1400 K in 9 ps and then to 100 K, and relaxed it. r²SCAN in VASP at 420 eV (PAW, Γ point, dipole correction) then relaxed it for up to 12 steps, towards 0.12 eV/Å. Atoms tagged 0 stayed where the potentials put them, and those tagged 2 moved as one body. A threshold shift is the vacuum step of a blank, which is the same stack with a layer of HfO₂, less this stack's. The learned potential is poor for open 4f shells, so it melted Y in place of Gd, and only the DFT relaxation tells the two apart. There Gd is trivalent, with its 4f electrons held in the core, so their levels are left out of the gap. The learned potential is poor for open 4f shells, so it melted Lu in place of Yb, and only the DFT relaxation tells the two apart. There Yb is trivalent, with its 4f electrons held in the core, so their levels are left out of the gap. Our DFT code has no PAW file of Eu, Gd or Yb with 4f in the core, so VASP calculated these cells. The undoped ones are our DFT code's.", "check_against_measurements": "This method missed its check: for six elements, differences between mean shifts were 0.32 V off, where 0.25 was allowed and predicting no change gives 0.44. That supports a large change's direction, and not its size. The other quantities are unchecked. Measured with Gd alone, in other stacks: about −0.35 V from a cap of unknown dose, though +0.11 V without the gate's silicon overlayer (Caraveo-Frescas et al., Applied Physics Letters, 2012). No measured shift was compared for Yb.", "limits": "There is no silicon channel, gate metal or fixed charge, and the layer was put at the interface by hand. The potentials have no explicit long-range electrostatics. PET-MAD's energies favour large dipoles more than r²SCAN's do, so it probably exaggerates differences between layers. The slab's free faces can set its gap. The melt's height is fixed by an assumed volume for each oxide, which the added thickness mostly repeats.", "note": "This is one small glass. Its step scatters from glass to glass by 0.6 to 1.2 V, depending on the layer, so only the mean of many is a prediction. A state's shares are of its weight inside VASP's PAW spheres, and another division would give other shares.", "zero_of_the_shifts": "The blank only adds HfO₂ to HfO₂, which should shift nothing, yet its vacuum step lies 0.26 ± 0.05 V from that of the stack with no layer, for an unknown cause. So the zero of these shifts is unsure by about that much, and those from the blank were mostly more negative than the measured ones.", "threshold_shift_of_all_cells_V": {"mean": -0.424, "standard_error": 0.083, "cells": 128, "mean_from_the_stack_with_no_layer": -0.159}, "r2SCAN": {"vacuum_step_hafnia_less_silica_eV": -2.698, "slab_gap_eV": 3.464, "highest_filled_state_shares": {"Si": 0.01, "O": 0.92, "Hf": 0.0, "Gd": 0.0, "Yb": 0.07}, "lowest_empty_state_shares": {"Si": 0.01, "O": 0.18, "Hf": 0.68, "Gd": 0.03, "Yb": 0.1}, "threshold_shift_V": 0.676, "largest_force_left_eV_per_angstrom": 0.097, "dopants": {"Gd": {"effective_coordination_number": 5.58, "oxygen_bond_angstrom": 2.294, "share_of_its_oxygens_on_Si": 0.5, "share_of_its_oxygens_on_Hf": 0.6}, "Yb": {"effective_coordination_number": 4.89, "oxygen_bond_angstrom": 2.165, "share_of_its_oxygens_on_Si": 0.33, "share_of_its_oxygens_on_Hf": 0.67}}, "Si_O_Si_bridges": 40, "oxygens_on_one_Si": 16, "O_O_bonds": 0}, "structure_from_the_learned_potentials": {"cell_angstrom": [10.5, 10.5, 29.0], "elements": "Si O Si O Si O Si Si O O O Si O Si O O O Si O O O O Si O Si O O O O Si O O O O O O Si Si Si Si Si O O O O O Si O O O O O O O O O Si O O O Si Si O O O Si O Si O O Si Si O O Hf Hf O O Hf O Hf O O O O Hf Hf O Hf O Hf O O Hf O O O O O Hf O Hf O O O O Hf O O O O Hf O O Hf O O Hf Hf O O Hf O Hf Hf O Hf O O O Hf O O O Hf O O O O O O Hf Hf O O Gd O O O O O Yb Gd O O O Gd Gd Yb O O O Yb Yb", "tags": "01010000111111011111110110011001001011101000011110000010000101001101001012122112212112211222111221112121111122121111221112221212122122122212122211111111111111111111", "positions_angstrom": [[3.743, 9.258, 7.182], [5.347, 3.465, 10.904], [0.996, 9.025, 6.341], [3.694, 1.473, 10.652], [5.669, 6.847, 7.348], [3.729, 0.395, 7.396], [1.188, 6.043, 6.022], [9.689, 3.949, 5.79], [8.568, 0.809, 12.793], [6.061, 1.089, 13.361], [8.147, 7.555, 10.705], [8.726, 1.012, 9.238], [1.197, 7.66, 10.158], [1.472, 3.925, 10.735], [6.398, 7.084, 8.774], [8.324, 2.835, 15.263], [7.214, 5.17, 10.446], [9.873, 6.768, 15.556], [0.26, 4.409, 9.735], [8.69, 10.04, 9.927], [7.619, 9.827, 14.697], [1.432, 4.955, 11.942], [3.985, 4.706, 6.143], [9.98, 2.772, 13.146], [2.208, 0.959, 11.071], [5.349, 4.508, 5.217], [6.988, 3.467, 7.051], [8.996, 2.046, 10.495], [2.297, 0.347, 12.617], [10.188, 5.199, 8.456], [9.614, 4.097, 7.417], [1.276, 2.298, 11.083], [8.946, 6.193, 8.74], [3.477, 3.138, 6.381], [3.961, 3.245, 18.065], [4.702, 2.614, 8.463], [6.497, 4.338, 11.619], [9.886, 2.51, 14.78], [4.172, 2.883, 9.974], [4.295, 1.884, 7.078], [8.838, 2.266, 12.095], [2.595, 9.152, 6.033], [4.532, 5.652, 7.393], [8.241, 4.316, 5.085], [0.747, 9.041, 7.952], [2.912, 3.904, 9.934], [7.221, 10.494, 13.24], [7.136, 9.391, 12.075], [1.636, 9.403, 14.837], [8.18, 1.117, 6.046], [0.695, 7.567, 5.674], [9.844, 1.242, 8.056], [0.072, 10.287, 5.853], [0.232, 5.026, 5.204], [1.722, 10.287, 10.083], [2.716, 5.594, 5.618], [6.854, 4.629, 5.899], [5.634, 1.477, 6.266], [7.288, 1.22, 8.457], [6.055, 5.12, 12.949], [9.772, 1.103, 6.404], [8.505, 9.032, 11.193], [5.046, 8.304, 6.846], [3.22, 8.6, 8.576], [7.58, 3.275, 12.302], [7.643, 6.492, 9.632], [6.85, 6.189, 6.409], [1.718, 8.845, 9.257], [0.929, 5.877, 7.632], [10.278, 2.436, 5.606], [2.626, 9.481, 13.48], [7.044, 1.832, 6.961], [6.522, 3.112, 18.228], [2.949, 3.123, 21.902], [5.378, 1.454, 18.511], [1.7, 6.615, 23.489], [5.803, 4.87, 23.913], [6.792, 4.973, 19.844], [2.616, 10.03, 19.774], [0.553, 4.866, 23.915], [1.7, 3.118, 23.489], [4.08, 1.449, 20.156], [8.198, 3.117, 21.903], [6.777, 1.407, 20.059], [5.644, 5.153, 16.263], [9.612, 8.366, 22.385], [6.95, 3.118, 23.489], [3.024, 1.116, 16.05], [2.718, 3.141, 19.733], [0.556, 8.366, 23.909], [4.362, 8.37, 22.384], [5.477, 10.119, 22.099], [4.096, 4.76, 20.235], [5.394, 4.926, 18.332], [4.029, 6.504, 18.325], [0.555, 1.368, 23.912], [8.197, 6.621, 21.902], [9.364, 1.339, 20.265], [1.603, 4.957, 19.547], [4.62, 1.268, 14.702], [2.996, 4.871, 23.861], [7.952, 6.658, 19.786], [0.226, 6.614, 22.099], [0.607, 3.274, 15.476], [3.961, 8.424, 20.286], [1.55, 1.272, 20.043], [7.889, 10.161, 19.834], [3.903, 10.234, 18.25], [0.228, 3.118, 22.099], [2.946, 10.117, 21.901], [9.191, 2.764, 18.158], [9.613, 4.866, 22.386], [1.381, 2.865, 18.084], [9.415, 6.706, 18.435], [0.122, 1.327, 18.621], [6.597, 10.285, 18.153], [8.247, 1.371, 23.86], [1.699, 10.116, 23.486], [3.022, 9.667, 16.367], [1.57, 8.122, 19.38], [3.974, 9.83, 14.356], [9.613, 1.368, 22.385], [5.804, 1.368, 23.914], [6.948, 6.619, 23.488], [7.935, 3.155, 19.785], [2.997, 8.368, 23.859], [2.798, 6.524, 19.841], [2.997, 1.37, 23.854], [6.869, 8.408, 20.06], [8.244, 4.869, 23.857], [4.362, 4.869, 22.386], [9.284, 4.755, 20.197], [8.248, 8.368, 23.861], [8.197, 10.12, 21.904], [10.332, 8.502, 18.307], [5.476, 3.118, 22.1], [2.947, 6.618, 21.902], [5.805, 8.371, 23.912], [4.19, 3.164, 14.691], [0.224, 10.117, 22.099], [8.309, 6.261, 15.512], [4.365, 1.368, 22.383], [6.951, 10.118, 23.49], [5.476, 6.62, 22.098], [9.204, 10.296, 18.154], [9.963, 9.434, 14.26], [0.45, 5.92, 16.416], [2.537, 8.131, 12.7], [6.654, 6.802, 18.039], [9.405, 8.585, 20.171], [9.83, 8.311, 16.299], [2.555, 3.163, 16.181], [6.446, 3.918, 14.658], [1.318, 10.11, 17.915], [9.813, 8.922, 12.132], [10.347, 7.175, 14.062], [10.414, 4.704, 18.105], [7.936, 0.841, 16.402], [0.916, 6.981, 12.089], [5.791, 1.403, 16.265], [9.938, 0.935, 15.326], [4.657, 8.447, 16.453], [5.28, 8.447, 18.568], [6.42, 7.061, 15.968]]}, "structure_after_r2SCAN": {"cell_angstrom": [10.5, 10.5, 29.0], "elements": "Si O Si O Si O Si Si O O O Si O Si O O O Si O O O O Si O Si O O O O Si O O O O O O Si Si Si Si Si O O O O O Si O O O O O O O O O Si O O O Si Si O O O Si O Si O O Si Si O O Hf Hf O O Hf O Hf O O O O Hf Hf O Hf O Hf O O Hf O O O O O Hf O Hf O O O O Hf O O O O Hf O O Hf O O Hf Hf O O Hf O Hf Hf O Hf O O O Hf O O O Hf O O O O O O Hf Hf O O Gd O O O O O Yb Gd O O O Gd Gd Yb O O O Yb Yb", "tags": "01010000111111011111110110011001001011101000011110000010000101001101001012122112212112211222111221112121111122121111221112221212122122122212122211111111111111111111", "positions_angstrom": [[3.743, 9.258, 7.182], [5.24, 3.546, 10.908], [0.996, 9.025, 6.341], [3.637, 1.517, 10.656], [5.669, 6.847, 7.348], [3.729, 0.395, 7.396], [1.188, 6.043, 6.022], [9.689, 3.949, 5.79], [8.472, 0.889, 12.819], [5.907, 1.094, 13.154], [8.162, 7.514, 10.727], [8.717, 0.998, 9.206], [1.206, 7.65, 10.136], [1.447, 3.955, 10.722], [6.398, 7.084, 8.774], [8.216, 3.034, 15.145], [7.205, 5.141, 10.371], [9.728, 7.026, 15.406], [0.211, 4.46, 9.778], [8.662, 9.996, 9.8], [7.448, 9.876, 14.58], [1.463, 4.966, 11.955], [3.985, 4.706, 6.143], [9.899, 2.876, 13.057], [2.135, 0.996, 11.002], [5.349, 4.508, 5.217], [6.988, 3.467, 7.051], [8.952, 2.014, 10.478], [2.13, 0.395, 12.554], [10.188, 5.199, 8.456], [9.614, 4.097, 7.417], [1.209, 2.331, 11.034], [8.946, 6.193, 8.74], [3.477, 3.138, 6.381], [3.79, 3.537, 17.804], [4.702, 2.614, 8.463], [6.438, 4.396, 11.557], [9.78, 2.748, 14.7], [4.123, 2.916, 9.945], [4.295, 1.884, 7.078], [8.747, 2.32, 12.047], [2.595, 9.152, 6.033], [4.532, 5.652, 7.393], [8.241, 4.316, 5.085], [0.747, 9.041, 7.952], [2.846, 3.913, 9.863], [7.095, 10.533, 13.105], [7.122, 9.443, 11.934], [1.564, 9.488, 14.748], [8.18, 1.117, 6.046], [0.695, 7.567, 5.674], [9.844, 1.242, 8.056], [0.072, 10.287, 5.853], [0.232, 5.026, 5.204], [1.7, 10.297, 10.035], [2.716, 5.594, 5.618], [6.854, 4.629, 5.899], [5.634, 1.477, 6.266], [7.288, 1.22, 8.457], [6.051, 5.269, 12.85], [9.772, 1.103, 6.404], [8.502, 9.034, 11.087], [5.046, 8.304, 6.846], [3.22, 8.6, 8.576], [7.473, 3.296, 12.24], [7.643, 6.487, 9.614], [6.85, 6.189, 6.409], [1.72, 8.845, 9.239], [0.929, 5.877, 7.632], [10.278, 2.436, 5.606], [2.555, 9.544, 13.388], [7.044, 1.832, 6.961], [6.342, 3.405, 17.97], [2.733, 3.399, 21.635], [5.216, 1.741, 18.27], [1.484, 6.891, 23.221], [5.587, 5.145, 23.645], [6.608, 5.24, 19.608], [2.415, 10.276, 19.525], [0.337, 5.142, 23.647], [1.484, 3.393, 23.221], [3.918, 1.773, 19.898], [7.982, 3.392, 21.635], [6.607, 1.689, 19.791], [5.441, 5.489, 16.083], [9.396, 8.641, 22.117], [6.734, 3.394, 23.222], [2.888, 1.361, 15.797], [2.541, 3.393, 19.475], [0.34, 8.642, 23.641], [4.146, 8.645, 22.117], [5.261, 10.395, 21.831], [3.902, 5.03, 19.99], [5.208, 5.215, 18.117], [3.864, 6.792, 18.116], [0.339, 1.644, 23.644], [7.981, 6.896, 21.634], [9.188, 1.596, 20.022], [1.433, 5.203, 19.274], [4.461, 1.493, 14.43], [2.78, 5.147, 23.593], [7.775, 6.917, 19.533], [0.01, 6.89, 21.831], [0.423, 3.643, 15.382], [3.755, 8.692, 20.049], [1.375, 1.524, 19.807], [7.729, 10.432, 19.589], [3.749, 10.509, 18.053], [0.012, 3.394, 21.831], [2.73, 10.393, 21.633], [9.016, 2.984, 17.935], [9.397, 5.141, 22.118], [1.244, 3.075, 17.843], [9.242, 6.968, 18.216], [-0.039, 1.57, 18.375], [6.42, 10.556, 17.937], [8.031, 1.647, 23.593], [1.483, 10.392, 23.218], [2.939, 9.915, 16.192], [1.391, 8.367, 19.15], [3.888, 10.008, 14.222], [9.397, 1.644, 22.117], [5.588, 1.643, 23.646], [6.732, 6.894, 23.22], [7.757, 3.427, 19.521], [2.781, 8.644, 23.592], [2.597, 6.776, 19.588], [2.781, 1.645, 23.586], [6.718, 8.684, 19.839], [8.028, 5.145, 23.59], [4.146, 5.145, 22.118], [9.087, 5.021, 19.947], [8.032, 8.644, 23.593], [7.981, 10.395, 21.636], [10.166, 8.735, 18.077], [5.26, 3.394, 21.832], [2.731, 6.894, 21.634], [5.589, 8.646, 23.644], [4.055, 3.388, 14.445], [0.008, 10.392, 21.831], [8.207, 6.403, 15.436], [4.149, 1.644, 22.115], [6.735, 10.394, 23.222], [5.26, 6.896, 21.83], [9.052, 10.523, 17.948], [9.925, 9.696, 14.068], [0.403, 6.337, 16.287], [2.517, 8.167, 12.66], [6.496, 7.079, 17.83], [9.238, 8.847, 19.934], [9.597, 8.584, 16.091], [2.448, 3.422, 15.945], [6.327, 4.132, 14.63], [1.163, 10.358, 17.715], [9.835, 9.061, 11.982], [10.19, 7.362, 13.902], [10.25, 4.934, 17.798], [7.777, 0.997, 16.198], [0.884, 6.999, 12.048], [5.635, 1.679, 15.993], [9.9, 1.194, 15.284], [4.571, 8.715, 16.289], [5.13, 8.715, 18.385], [6.32, 7.358, 15.749]]}, "run_times": ["melt and quench of 2 cells with the learned potential PET-MAD, 64 runs (164 atoms): 2,868 to 4,470 s each on 4 vCPUs (AMD EPYC, Intel Xeon).", "r²SCAN relaxation in VASP, 128 runs (164 atoms): 917 to 5,126 s each on 16 vCPUs (AMD EPYC, Intel Xeon).", "HSE06 single point in VASP, 4 runs (164 atoms): 1,371 to 2,022 s each on 16 vCPUs (AMD EPYC, Intel Xeon)."]}